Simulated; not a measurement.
{"formula": "Lu2Ti2O7", "space_group": "P2_1", "property": "large polarons", "method": {"name": "r²SCAN, by Fröhlich's model and Feynman's solution of it, from the band masses, the Born charges and the vibrations at Γ", "program": "dft", "known_error": "In our tests on six simple semiconductors and halides, the electrons' coupling lay within 20% of the value that follows from measurements in five (listed by Devreese, arXiv:cond-mat/0004497) and was half of it in CuCl (whose measured phonon we took from memory), and holes, edges of d or f bands and compounds of Pb, Bi or Po weren't tested."}, "notes": ["r²SCAN puts lutetium's filled 4f level too high, which may make the holes too heavy. In our tests on 66 wide-gap oxides of Lu, their conductivity mass in r²SCAN was typically 1.5 times that on HSE06's bands, and in 20 it was over twice that.", "Masses are in electron masses, at the polar phonons' energy from each band edge, and α is the Fröhlich coupling. The model leaves out short-range forces, which can trap a carrier whatever its α.", "The remaining notes are on the crystal's structure and ground state.", "In a wide-gap oxide of Ti, V, Nb, Ta, Mo or W, the gap in r²SCAN is typically 0 to 15% below the measured edge of absorption, by our tests."], "structure": {"cell": {"a": 7.392, "b": 5.227, "c": 13.035, "beta": 98.32}, "sites": [["Lu", "2a", 0.14, 0, 0.0604], ["Lu", "2a", 0.2359, 0.582, 0.4285], ["Lu", "2a", 0.2862, 0.1123, 0.636], ["Lu", "2a", 0.3568, 0.5786, 0.8876], ["Ti", "2a", 0.0293, 0.5888, 0.6227], ["Ti", "2a", 0.0708, 0.0749, 0.821], ["Ti", "2a", 0.4087, 0.5637, 0.1715], ["Ti", "2a", 0.4681, 0.0887, 0.3721], ["O", "2a", 0.0032, 0.9277, 0.6781], ["O", "2a", 0.0645, 0.3115, 0.5257], ["O", "2a", 0.0718, 0.7919, 0.9088], ["O", "2a", 0.1311, 0.4041, 0.7338], ["O", "2a", 0.1455, 0.2918, 0.932], ["O", "2a", 0.171, 0.6936, 0.1805], ["O", "2a", 0.221, 0.9949, 0.3815], ["O", "2a", 0.2725, 0.7125, 0.5907], ["O", "2a", 0.3263, 0.9697, 0.8038], ["O", "2a", 0.3618, 0.2553, 0.1189], ["O", "2a", 0.4153, 0.7675, 0.0505], ["O", "2a", 0.4177, 0.4299, 0.3234], ["O", "2a", 0.4501, 0.3154, 0.5282], ["O", "2a", 0.4834, 0.4018, 0.7377]], "relaxed_in": "r²SCAN", "starting_structure": "a guess, made by putting other elements into another crystal's structure, and relaxing or resizing it with learned potentials"}, "values": {"electron_frohlich_coupling": 5.84, "electron_polaron_binding_meV": null, "electron_polaron_mass_m_e": null, "hole_frohlich_coupling": 4.38, "hole_polaron_binding_meV": 356, "hole_polaron_mass_m_e": null, "mean_longitudinal_polar_phonon_meV": 75}, "ground_state": {"method": "r²SCAN", "program": "dft", "energy_above_hull_meV_per_atom": 0, "magnetic_order": "none"}, "notes_on_the_results": {"notes": ["ε∞ is 5.05 and ε₀ is 28.6, and 1/ε∞ − 1/ε₀, as a mean over directions, is 0.163. The longitudinal polar modes that screen most lie between 46 and 104 meV.", "Electrons, at Γ: the conductivity mass is 5.6, and α uses ⟨√m⟩² = 6.6. Summed over the polar modes, α is 5.84, and with a mean phonon of 74 meV the length √(ħ/2mω) is 2.8 Å. The polaron is bound by 481 meV, and its mass is 79. With the band's anisotropy, the coupling adds to the polaron's mass, to first order, as α = 8.16 would in a round band. By direction and band, the masses run from about 2.0 to 100 or more, so one mass stands for them only roughly. The polaron's binding and mass count as no value, since so strongly coupled a carrier may well trap itself and hop, which a large polaron's model doesn't describe.", "Holes, at Γ: the conductivity mass is 5.1, and α uses ⟨√m⟩² = 3.9. Summed over the polar modes, α is 4.38, and with a mean phonon of 76 meV the length √(ħ/2mω) is 3.6 Å. The polaron is bound by 356 meV, and its mass is 19. With the band's anisotropy, the coupling adds to the polaron's mass, to first order, as α = 5.43 would in a round band. By direction and band, the masses run from about 1.3 to 11 or more, so one mass stands for them only roughly. So heavy a carrier, with so short a length, may really be a small polaron, which this model doesn't describe. Many carriers would lie further from the edge than the band was followed, so the conductivity mass and the polaron's mass are rough. The band is no ellipsoid, and by a rough estimate its warping could change the polaron's mass by over a fifth. So the polaron's mass counts as no value.", "Each band within 0.12 eV of an edge is calculated out to 0.4 Å⁻¹ from it, and interpolated smoothly between the calculated directions. The conductivity mass is from the carriers' mean squared speed in those bands, by Boltzmann's weights. Their kT is set to two fifths of the phonons' energy, so that a parabolic band's current would be carried at that energy.", "For the coupling and the range of masses, a band is taken as a parabola in each direction, which understates α and the polaron's mass where it flattens further out. Where it doesn't reach the phonons' energy, the parabola is fitted where it comes nearest to that, and is rough. In the coupling, a split-off band counts by its Boltzmann factor at 300 K, or is left out if it's over 0.04 eV away and flat in some direction. A polaron's mass is the conductivity mass times the factor that Feynman's whole solution gives for the ellipsoid that best fits its band."]}, "run_times": {"this_property": ["r²SCAN DFPT Γ-point phonons, permittivity and Born charges with their ground state (44 atoms, 18 k-points, further k-points of its own for the field's response): 3.2 min on 16 vCPUs (AMD EPYC).", "r²SCAN single point with band energies (44 atoms, 18 k-points, bands at 105 k-points): 46 s on 16 vCPUs (AMD EPYC).", "Together these used 63 vCPU-minutes."]}}